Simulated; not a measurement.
{"material": "amorphous SiO₂/largely crystalline HfO₂ with an oxide layer of 75% Gd and 25% Mg", "family": "dipole layers between amorphous silica and largely crystalline hafnia", "design": {"dopant": "Gd", "codopant": "Mg", "share": 25}, "added_cations_1e14_per_cm2": {"Gd": 5.44, "Mg": 1.81}, "method": "Learned potentials made this structure. NEP89 quenched the two films, and PET-MAD relaxed them, and then, with every mass set to 25 u, melted the middle of the stack at 5000 K, held it at 3200 K for 4.5 ps, cooled it to 1400 K in 9 ps and then to 100 K, and relaxed it. r²SCAN in VASP at 420 eV (PAW, Γ point, dipole correction) then relaxed it for up to 12 steps, towards 0.12 eV/Å. Atoms tagged 0 stayed where the potentials put them, and those tagged 2 moved as one body. A threshold shift is the vacuum step of a blank, which is the same stack with a layer of HfO₂, less this stack's. The learned potential is poor for open 4f shells, so it melted Y in place of Gd, and only the DFT relaxation tells the two apart. There Gd is trivalent, with its 4f electrons held in the core, so their levels are left out of the gap. Our DFT code has no PAW file of Eu, Gd or Yb with 4f in the core, so VASP calculated these cells. The undoped ones are our DFT code's.", "check_against_measurements": "This method missed its check: for six elements, differences between mean shifts were 0.32 V off, where 0.25 was allowed and predicting no change gives 0.44. That supports a large change's direction, and not its size. The other quantities are unchecked. Measured with Gd alone, in other stacks: about −0.35 V from a cap of unknown dose, though +0.11 V without the gate's silicon overlayer (Caraveo-Frescas et al., Applied Physics Letters, 2012).", "limits": "There is no silicon channel, gate metal or fixed charge, and the layer was put at the interface by hand. The potentials have no explicit long-range electrostatics. PET-MAD's energies favour large dipoles more than r²SCAN's do, so it probably exaggerates differences between layers. The slab's free faces can set its gap. The melt's height is fixed by an assumed volume for each oxide, which the added thickness mostly repeats.", "note": "This is one small glass. Its step scatters from glass to glass by 0.6 to 1.2 V, depending on the layer, so only the mean of many is a prediction. A state's shares are of its weight inside VASP's PAW spheres, and another division would give other shares.", "zero_of_the_shifts": "The blank only adds HfO₂ to HfO₂, which should shift nothing, yet its vacuum step lies 0.26 ± 0.05 V from that of the stack with no layer, for an unknown cause. So the zero of these shifts is unsure by about that much, and those from the blank were mostly more negative than the measured ones.", "threshold_shift_of_all_cells_V": {"mean": -0.456, "standard_error": 0.075, "cells": 126, "mean_from_the_stack_with_no_layer": -0.186}, "r2SCAN": {"vacuum_step_hafnia_less_silica_eV": -1.083, "slab_gap_eV": 4.22, "highest_filled_state_shares": {"O": 0.94, "Si": 0.0, "Hf": 0.06, "Gd": 0.0, "Mg": 0.0}, "lowest_empty_state_shares": {"O": 0.14, "Si": 0.0, "Hf": 0.85, "Gd": 0.0, "Mg": 0.0}, "threshold_shift_V": 0.335, "largest_force_left_eV_per_angstrom": 0.102, "dopants": {"Gd": {"effective_coordination_number": 4.82, "oxygen_bond_angstrom": 2.261, "share_of_its_oxygens_on_Si": 0.32, "share_of_its_oxygens_on_Hf": 0.64}, "Mg": {"effective_coordination_number": 3.8, "oxygen_bond_angstrom": 1.972, "share_of_its_oxygens_on_Si": 0.62, "share_of_its_oxygens_on_Hf": 0.25}}, "Si_O_Si_bridges": 41, "oxygens_on_one_Si": 13, "O_O_bonds": 0}, "structure_from_the_learned_potentials": {"cell_angstrom": [10.5, 10.5, 29.0], "elements": "O Si Si O Si Si O O O O O O O O Si Si O Si O O Si O Si O O O O O O O O O Si Si Si Si O Si O O O O O O O O O Si Si Si O O Si O Si Si Si O O Si O Si O O O O O O O O Si O O O O Hf O Hf Hf O O Hf O O Hf O O O O O O O O O Hf O O O O Hf Hf O Hf Hf Hf O O Hf O Hf O O Hf Hf Hf O Hf O Hf Hf O Hf O O O O O O O O O O O O Hf O O Hf O O Hf Hf O O O O O O O O O O Gd Gd Mg Gd O Gd Gd O Gd O Mg", "tags": "0011110101001001111010101000011110000011100111111000010001011110000010012121122121112112222211121212122112222122222112121111111221211112222112121111111111111111111", "positions_angstrom": [[3.792, 8.636, 7.688], [7.759, 6.128, 5.955], [9.636, 1.035, 9.381], [9.5, 8.408, 15.91], [10.404, 8.737, 8.845], [1.523, 10.1, 10.833], [2.529, 9.743, 5.759], [4.132, 5.433, 9.934], [0.84, 8.974, 7.562], [9.622, 7.378, 8.933], [9.82, 1.981, 8.09], [0.315, 0.647, 6.07], [0.917, 8.822, 10.102], [5.934, 2.507, 5.664], [5.158, 8.145, 8.429], [7.494, 2.27, 11.361], [7.206, 7.787, 16.917], [3.166, 1.27, 9.049], [6.385, 2.524, 10.166], [5.305, 6.587, 8.047], [1.384, 2.542, 10.897], [7.894, 6.068, 7.566], [6.503, 9.188, 16.49], [7.062, 10.428, 5.619], [8.277, 3.611, 11.867], [6.581, 5.103, 5.507], [7.075, 1.338, 7.817], [5.059, 8.904, 5.381], [7.426, 7.683, 5.546], [4.85, 8.055, 10.076], [2.978, 7.174, 11.751], [6.086, 10.442, 9.998], [9.474, 4.529, 11.234], [0.003, 4.905, 6.094], [1.467, 10.311, 6.843], [2.9, 5.617, 5.888], [6.392, 8.9, 7.686], [5.436, 4.038, 5.972], [5.416, 6.448, 12.183], [5.787, 9.96, 17.663], [8.643, 1.452, 10.519], [0.161, 3.307, 5.94], [8.515, 2.015, 5.768], [4.267, 7.714, 17.637], [1.443, 9.805, 12.373], [0.622, 0.993, 10.311], [2.596, 2.602, 9.794], [9.262, 9.981, 16.382], [6.104, 1.264, 9.134], [7.073, 1.446, 6.198], [10.377, 5.223, 7.693], [4.625, 1.343, 8.396], [3.629, 8.592, 6.052], [8.793, 5.098, 9.871], [6.535, 8.962, 6.048], [9.963, 1.967, 6.47], [4.356, 5.309, 8.312], [0.224, 3.6, 10.649], [9.2, 5.596, 5.373], [4.327, 6.678, 11.024], [3.013, 0.049, 10.227], [8.45, 7.121, 16.029], [9.405, 10.011, 8.937], [1.372, 5.433, 5.42], [4.016, 4.548, 5.301], [2.956, 5.472, 7.513], [5.168, 4.098, 7.587], [2.117, 0.875, 7.917], [7.653, 10.218, 15.865], [3.246, 7.139, 5.48], [9.157, 5.873, 8.545], [9.339, 9.925, 18.006], [4.292, 7.518, 23.699], [5.332, 2.695, 15.022], [0.795, 10.333, 23.654], [3.349, 9.044, 16.251], [4.204, 9.11, 20.062], [0.794, 3.713, 22.164], [4.295, 8.964, 22.177], [7.948, 6.663, 14.556], [6.046, 5.128, 21.683], [9.191, 4.847, 18.642], [7.679, 8.978, 20.078], [7.439, 1.218, 19.559], [4.293, 3.712, 22.167], [1.938, 2.541, 15.451], [2.827, 6.046, 19.101], [6.046, 10.378, 21.693], [0.793, 5.078, 23.639], [7.792, 10.332, 23.654], [7.796, 5.079, 23.639], [2.544, 5.127, 21.683], [4.717, 1.262, 19.764], [7.039, 4.667, 18.281], [2.693, 0.674, 19.572], [7.791, 2.274, 23.695], [5.597, 2.685, 17.544], [7.791, 7.519, 23.698], [3.832, 0.56, 15.738], [6.043, 6.374, 23.269], [6.024, 10.214, 19.611], [4.292, 2.272, 23.697], [0.794, 8.966, 22.18], [0.067, 2.717, 16.21], [6.119, 2.938, 19.427], [2.545, 2.598, 21.882], [9.544, 7.852, 21.888], [7.794, 8.966, 22.178], [9.543, 10.378, 21.698], [2.277, 4.132, 19.031], [6.043, 7.851, 21.886], [2.543, 10.379, 21.695], [9.543, 6.373, 23.269], [9.542, 1.131, 23.278], [2.543, 6.374, 23.269], [0.968, 8.759, 20.029], [9.546, 8.574, 19.47], [0.794, 2.275, 23.694], [9.448, 1.881, 19.747], [6.043, 1.127, 23.276], [2.696, 9.928, 18.051], [1.932, 6.009, 16.314], [1.712, 7.727, 17.24], [4.264, 0.056, 12.917], [9.52, 6.707, 19.115], [2.709, 2.273, 18.276], [3.335, 4.543, 17.032], [9.543, 2.599, 21.884], [4.298, 10.33, 23.651], [0.756, 4.529, 17.439], [4.295, 5.078, 23.64], [9.227, 3.577, 15.105], [4.368, 3.94, 19.857], [8.117, 3.573, 20.092], [2.707, 8.004, 19.071], [9.544, 5.127, 21.682], [6.042, 2.599, 21.883], [7.792, 3.714, 22.165], [2.544, 7.853, 21.887], [9.335, 2.738, 17.895], [3.83, 2.51, 16.409], [2.544, 1.129, 23.277], [8.889, 5.743, 16.75], [0.794, 7.519, 23.698], [1.993, 9.271, 14.847], [5.448, 8.924, 15.263], [0.729, 1.074, 19.771], [9.981, 5.579, 12.297], [10.122, 0.729, 15.843], [6.986, 1.469, 12.633], [0.736, 6.106, 14.778], [5.754, 5.417, 15.91], [2.361, 0.728, 13.884], [5.539, 6.78, 14.302], [9.52, 5.331, 14.14], [5.791, 0.725, 14.204], [0.464, 3.772, 19.932], [7.053, 3.785, 16.122], [1.701, 7.629, 13.406], [1.819, 2.211, 12.356], [5.04, 5.732, 17.953], [3.319, 6.996, 15.027], [4.725, 9.855, 11.156]]}, "structure_after_r2SCAN": {"cell_angstrom": [10.5, 10.5, 29.0], "elements": "O Si Si O Si Si O O O O O O O O Si Si O Si O O Si O Si O O O O O O O O O Si Si Si Si O Si O O O O O O O O O Si Si Si O O Si O Si Si Si O O Si O Si O O O O O O O O Si O O O O Hf O Hf Hf O O Hf O O Hf O O O O O O O O O Hf O O O O Hf Hf O Hf Hf Hf O O Hf O Hf O O Hf Hf Hf O Hf O Hf Hf O Hf O O O O O O O O O O O O Hf O O Hf O O Hf Hf O O O O O O O O O O Gd Gd Mg Gd O Gd Gd O Gd O Mg", "tags": "0011110101001001111010101000011110000011100111111000010001011110000010012121122121112112222211121212122112222122222112121111111221211112222112121111111111111111111", "positions_angstrom": [[3.792, 8.636, 7.688], [7.759, 6.128, 5.955], [9.673, 1.027, 9.376], [9.882, 8.29, 15.606], [10.416, 8.727, 8.853], [1.548, 10.066, 10.853], [2.529, 9.743, 5.759], [4.146, 5.422, 9.93], [0.84, 8.974, 7.562], [9.62, 7.379, 8.921], [9.82, 1.981, 8.09], [0.315, 0.647, 6.07], [0.93, 8.8, 10.109], [5.934, 2.507, 5.664], [5.158, 8.145, 8.429], [7.549, 2.295, 11.327], [7.61, 7.7, 16.772], [3.173, 1.244, 9.052], [6.419, 2.538, 10.15], [5.305, 6.587, 8.047], [1.412, 2.502, 10.902], [7.894, 6.068, 7.566], [6.915, 9.115, 16.376], [7.062, 10.428, 5.619], [8.329, 3.629, 11.862], [6.581, 5.103, 5.507], [7.075, 1.338, 7.817], [5.059, 8.904, 5.381], [7.426, 7.683, 5.546], [4.908, 8.046, 10.065], [3.131, 7.209, 11.76], [6.095, 10.448, 9.989], [9.547, 4.511, 11.214], [0.003, 4.905, 6.094], [1.467, 10.311, 6.843], [2.9, 5.617, 5.888], [6.392, 8.9, 7.686], [5.436, 4.038, 5.972], [5.587, 6.383, 12.08], [6.25, 9.897, 17.572], [8.686, 1.48, 10.49], [0.161, 3.307, 5.94], [8.515, 2.015, 5.768], [4.634, 7.682, 17.579], [1.478, 9.776, 12.395], [0.652, 0.955, 10.315], [2.628, 2.574, 9.81], [9.687, 9.842, 16.184], [6.109, 1.272, 9.133], [7.073, 1.446, 6.198], [10.377, 5.223, 7.693], [4.625, 1.343, 8.396], [3.629, 8.592, 6.052], [8.83, 5.103, 9.882], [6.535, 8.962, 6.048], [9.963, 1.967, 6.47], [4.356, 5.309, 8.312], [0.239, 3.53, 10.607], [9.2, 5.596, 5.373], [4.434, 6.656, 11.003], [3.03, 0.016, 10.224], [8.825, 7.016, 15.862], [9.422, 10.004, 8.947], [1.372, 5.433, 5.42], [4.016, 4.548, 5.301], [2.956, 5.472, 7.513], [5.168, 4.098, 7.587], [2.117, 0.875, 7.917], [8.072, 10.115, 15.723], [3.246, 7.139, 5.48], [9.157, 5.873, 8.545], [9.774, 9.68, 17.795], [4.698, 7.551, 23.589], [5.571, 2.627, 14.932], [1.201, 10.365, 23.544], [3.676, 8.966, 16.195], [4.601, 9.104, 19.967], [1.2, 3.746, 22.054], [4.701, 8.997, 22.067], [8.27, 6.49, 14.437], [6.453, 5.16, 21.572], [9.565, 4.778, 18.493], [8.102, 8.977, 19.977], [7.853, 1.189, 19.456], [4.7, 3.745, 22.056], [2.273, 2.514, 15.426], [3.188, 5.99, 18.985], [6.452, 10.41, 21.582], [1.2, 5.111, 23.529], [8.198, 10.365, 23.544], [8.202, 5.112, 23.529], [2.951, 5.159, 21.573], [5.128, 1.222, 19.646], [7.446, 4.553, 18.122], [3.095, 0.614, 19.48], [8.198, 2.307, 23.585], [5.937, 2.621, 17.454], [8.198, 7.552, 23.588], [4.112, 0.486, 15.717], [6.449, 6.407, 23.159], [6.44, 10.19, 19.509], [4.698, 2.305, 23.587], [1.2, 8.999, 22.069], [0.417, 2.616, 16.175], [6.525, 2.878, 19.319], [2.951, 2.63, 21.772], [9.95, 7.884, 21.778], [8.2, 8.998, 22.068], [9.949, 10.411, 21.588], [2.667, 4.074, 18.961], [6.449, 7.884, 21.776], [2.95, 10.412, 21.585], [9.949, 6.406, 23.159], [9.948, 1.164, 23.168], [2.95, 6.407, 23.159], [1.351, 8.711, 19.939], [9.942, 8.483, 19.361], [1.2, 2.307, 23.584], [9.869, 1.862, 19.726], [6.45, 1.16, 23.166], [3.066, 9.851, 17.984], [2.301, 5.923, 16.287], [2.062, 7.647, 17.207], [4.37, -0.023, 12.895], [9.858, 6.619, 19.038], [3.086, 2.218, 18.223], [3.693, 4.465, 16.973], [9.949, 2.632, 21.774], [4.704, 10.363, 23.541], [1.115, 4.453, 17.399], [4.701, 5.111, 23.53], [9.588, 3.431, 15.054], [4.785, 3.914, 19.757], [8.514, 3.572, 19.996], [3.086, 7.948, 19.007], [9.951, 5.159, 21.572], [6.448, 2.632, 21.773], [8.199, 3.746, 22.055], [2.951, 7.885, 21.777], [9.758, 2.642, 17.856], [4.157, 2.446, 16.357], [2.95, 1.162, 23.167], [9.305, 5.68, 16.627], [1.2, 7.551, 23.588], [2.265, 9.19, 14.853], [5.805, 8.856, 15.19], [1.114, 1.001, 19.648], [10.171, 5.514, 12.259], [10.562, 0.616, 15.697], [7.1, 1.448, 12.578], [1.089, 5.922, 14.764], [6.063, 5.326, 15.822], [2.487, 0.688, 13.918], [5.822, 6.7, 14.212], [9.883, 5.164, 14.111], [5.973, 0.607, 14.143], [0.882, 3.702, 19.877], [7.359, 3.659, 15.973], [1.84, 7.58, 13.429], [1.846, 2.161, 12.357], [5.436, 5.678, 17.899], [3.632, 6.951, 15.021], [4.749, 9.807, 11.134]]}, "run_times": ["melt and quench of 2 cells with the learned potential PET-MAD, 64 runs (163 atoms): 2,871 to 4,697 s each on 4 vCPUs (AMD EPYC).", "r²SCAN relaxation in VASP, 126 runs (163 atoms): 988 to 4,144 s each on 16 vCPUs (AMD EPYC, Intel Xeon).", "HSE06 single point in VASP, 4 runs (163 atoms): 1,244 to 1,640 s each on 16 vCPUs (AMD EPYC, Intel Xeon)."]}